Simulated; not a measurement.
{"formula": "VSeS", "space_group": "P3m1", "property": "magnetic ground state among collinear orders", "method": {"name": "r²SCAN+rVV10", "program": "dft", "known_error": "On metals of V to Ni other than oxides and halides in our tests, it told rightly whether a magnet has a net moment or is an antiferromagnet in 82 of 96, made strong magnets' net moments 14% too large on average, and gave moments to 13 of 22 that have no magnetic order. Its competing phases and elements may have used any of our builds. Put on one zero, their energies agreed within 0.13 meV per atom in nine of ten, but about one magnetic run in fifty ended in another state."}, "notes": ["The moments are spins alone, and a site's is that within a sphere whose radius is about 0.4 of its atom's shortest bond.", "The polarisation is averaged over about 0.1 eV.", "Moments that are too large can reverse the polarisation's sign, as they do in iron.", "In our tests, without rVV10, r²SCAN made most magnetic metals' net moments too large, a few by over half. A weak moment can be several times too large, and even a large one may not be real.", "Without a U, r²SCAN+rVV10 can turn an insulating sulfide or selenide with moments into a metal, as r²SCAN did GaV₄S₈ in our tests, though most such metals had no gap in HSE06 either."], "caution": "Some of these results are doubtful; see the notes after them.", "structure": {"cell": {"a": 3.333, "c": 5.948}, "sites": [["V", "1a", 0, 0, 0], ["Se", "1b", "1/3", "2/3", 0.2694], ["S", "1c", "2/3", "1/3", 0.774]], "relaxed_in": "r²SCAN+rVV10", "starting_structure": "a calculated one from the Alexandria database"}, "values": {"magnetic_order": "ferromagnetic", "kind_of_order_is_decided_in_this_method": false, "net_moment_μB_per_formula_unit": 1.04, "magnetisation_T": 0.21, "site_moments_μB": {"V": 1.12, "Se": -0.15, "S": -0.08}, "spin_polarisation_at_fermi_level_percent": 79, "list_of_orders": [{"order": "parallel spins", "energy_meV_per_magnetic_atom": 0}, {"order": "spins opposed in none of the V–V pairs at 3.33 Å and all at 5.94 Å", "energy_meV_per_magnetic_atom": 3.5}, {"order": "spins opposed in 1/3 of the V–V pairs at 3.33 Å and none at 5.94 Å", "energy_meV_per_magnetic_atom": 52}, {"order": "spins opposed in 1/3 of the V–V pairs at 3.33 Å and all at 5.94 Å", "energy_meV_per_magnetic_atom": 54}]}, "ground_state": {"method": "r²SCAN+rVV10", "program": "dft", "energy_above_hull_meV_per_atom": 40}, "notes_on_the_results": {"notes": ["By their coarse meshes of k-points, the list's energies can be several meV off.", "The magnetic order is undecided, since the lowest states are too close to rank with confidence. One of them has opposed spins and no net moment, and the values are for another.", "This is the lowest state found from 13 collinear starts. The list's distances and energies, per V, are from rougher runs with fewer k-points, on the structure relaxed from parallel spins. With the two compared states relaxed and with the full k-points, the best other state lies 3.2 meV per V higher. The list leaves out further states, from +55 up."]}}